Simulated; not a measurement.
{"formula": "Sr2VN3", "space_group": "Cmce", "property": "lattice thermal conductivity", "of": {"temperature_K": 300}, "method": {"name": "the phonons' Boltzmann equation by relaxation times, with three-phonon and isotope scattering, and wave-like tunnelling between branches, on forces from r²SCAN", "program": "The DFT code and phono3py 4.13, with our own scripts for the force constants", "known_error": "In our tests near 300 K, some in PBEsol, crystals that were too anharmonic for this method or had imaginary modes came out at 0.3 to 4 times the measured value."}, "notes": ["The crystal is taken as perfectly ordered, and any mixing of its elements on one kind of site, as in a solid solution, would usually lower the conductivity, and greatly if their masses differ widely.", "An element's sites are numbered in the order in which the structure lists them.", "Wavevectors q are in the reciprocal axes of the conventional cell.", "The remaining notes are on the crystal's structure and ground state.", "The gap in r²SCAN is typically 20 to 30% too narrow, by our tests."], "caution": "Some of these results are doubtful; see the notes after them.", "structure": {"cell": {"a": 5.702, "b": 11.004, "c": 12.299}, "sites": [["Sr", "8f", 0, 0.0532, 0.1456], ["Sr", "8f", 0, 0.1391, 0.5775], ["V", "8f", 0, 0.2475, 0.3363], ["N", "8e", 0.25, 0.2872, 0.25], ["N", "8f", 0, 0.0893, 0.3664], ["N", "8f", 0, 0.1605, 0.9536]], "relaxed_in": "r²SCAN", "starting_structure": "a guess, made by putting other elements into another crystal's structure, and relaxing or resizing it with learned potentials"}, "values": {"conductivity_W_per_m_K": null}, "ground_state": {"method": "r²SCAN", "program": "dft", "energy_above_hull_meV_per_atom": 0, "magnetic_order": "none"}, "notes_on_the_results": {"notes": ["The conductivity isn't settled, since the fitted force constants give imaginary phonons, among them one of 18i cm⁻¹ at q = (0, 0, 1/3) (in the Brillouin zone of Cmce), moving the atoms mostly along a, with 46% of its kinetic energy on Sr (28% on Sr2 and 18% on Sr1), 42% on N (20% on N2 and 18% on N1) and 12% on V, so the crystal may be unstable at 0 K in this method, though the error from the fit or the k-points can be as large in a soft mode.", "With the imaginary modes simply left out, phono3py gives 1.9 W/(m K) at 300 K, as a mean over directions, with principal values from 1.6 to 2.4. That is by relaxation times and tunnelling, and without four-phonon scattering. It may be far off, and counts as no value. In our test in DFT, five real crystals with modes of up to 110i cm⁻¹ came out at 0.3 to 1.9 times their measured conductivities.", "Its harmonic spectrum, by frozen waves, leaves it unsettled whether any mode is imaginary. The lowest came out at 13i cm⁻¹ at q = (0, 0, 1/4)."]}, "run_times": {"this_property": ["Drawing of randomly displaced supercells: 2 s on 4 vCPUs (Intel Xeon).", "r²SCAN single point, 62 runs: from 7 s (72 atoms, 6 k-points) to 84 s (120 atoms, 2×2×2 k-mesh) on 16 vCPUs, summing to 36 min.", "r²SCAN DFPT permittivity and Born charges with their ground state (24 atoms, 48 k-points, further k-points of its own for the field's response): 85 s on 16 vCPUs (Intel Xeon).", "phono3py, harmonic phonons, after a fit of force constants to given forces (24 atoms, 270 q-points): 74 s on 16 vCPUs (Intel Xeon).", "phono3py, phonon Boltzmann transport by relaxation times with three-phonon scattering, after a fit of force constants to given forces (24 atoms, 270 q-points): 5.5 min on 16 vCPUs (AMD EPYC).", "Together these used 12 vCPU-hours."]}}